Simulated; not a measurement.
{"formula": "BaLaGaSe4", "space_group": "P2_1/m", "property": "Bader charges", "method": {"name": "r²SCAN+rVV10, with Bader's analysis of the density", "program": "our DFT code", "known_error": "In our tests on over 100 crystals, our DFT code's and VASP's mean charges of an element differed by 0.01 e in the median, and by about 0.3 e at most, in perchlorates, where our DFT code's match a calculation with all the electrons."}, "notes": ["A Bader charge is not an oxidation state: in a salt it's usually smaller, and in an alloy it also counts how the atoms share the space.", "Our own script averages the atoms' charges, and gives any maximum of the density on a bond between two like atoms of a non-metal or metalloid to those atoms.", "The remaining notes are on the crystal's structure and ground state.", "The gap in r²SCAN+rVV10 is typically 20 to 30% too narrow, by our tests."], "values": {"mean_charges_e": {"Ba": 1.5, "La": 1.87, "Ga": 1.03, "Se": -1.1}, "mean_basin_volumes_Å3": {"Ba": 27.7, "La": 22.2, "Ga": 13.2, "Se": 34.5}}, "structure": {"cell": {"a": 6.893, "b": 6.963, "c": 8.813, "beta": 108.02}, "sites": [["Ba", "2e", 0.2458, 0.25, 0.437], ["La", "2e", 0.2677, 0.25, 0.9431], ["Ga", "2e", 0.7225, 0.25, 0.8134], ["Se", "2e", 0.915, 0.25, 0.631], ["Se", "2e", 0.9238, 0.25, 0.0869], ["Se", "4f", 0.4877, 0.5116, 0.7649]], "relaxed_in": "r²SCAN+rVV10", "starting_structure": "a calculated one from the Alexandria database"}, "ground_state": {"method": "r²SCAN+rVV10", "program": "our DFT code", "energy_above_hull_meV_per_atom": 15, "magnetic_order": "none"}, "run_times": {"this_property": ["Our DFT code, r²SCAN+rVV10 single point with Bader charges (14 atoms, 96 k-points): 22 s on 16 vCPUs (AMD EPYC)."]}}